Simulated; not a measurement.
{"material": "amorphous SiO₂/largely crystalline HfO₂ with an oxide layer of 50% Li and 50% Mg", "family": "dipole layers between amorphous silica and largely crystalline hafnia", "design": {"dopant": "Li", "codopant": "Mg", "share": 50}, "added_cations_1e14_per_cm2": {"Li": 3.63, "Mg": 3.63}, "method": "Learned potentials made this structure. NEP89 quenched the two films, and PET-MAD relaxed them, and then, with every mass set to 25 u, melted the middle of the stack at 5000 K, held it at 3200 K for 4.5 ps, cooled it to 1400 K in 9 ps and then to 100 K, and relaxed it. r²SCAN at 500 eV (PAW, Γ point, dipole correction) then relaxed it for up to 12 steps, towards 0.12 eV/Å. Atoms tagged 0 stayed where the potentials put them, and those tagged 2 moved as one body. The undoped stacks' and crystalline oxides' values were calculated beforehand in the DFT code, with the same PAW files. A threshold shift is the vacuum step of a blank, which is the same stack with a layer of HfO₂, less this stack's.", "check_against_measurements": "This method missed its check: for six elements, differences between mean shifts were 0.32 V off, where 0.25 was allowed and predicting no change gives 0.44. That supports a large change's direction, and not its size. The other quantities are unchecked. No measured shift was compared for Li.", "limits": "There is no silicon channel, gate metal or fixed charge, and the layer was put at the interface by hand. The potentials have no explicit long-range electrostatics. PET-MAD's energies favour large dipoles more than r²SCAN's do, so it probably exaggerates differences between layers. The slab's free faces can set its gap. The melt's height is fixed by an assumed volume for each oxide, which the added thickness mostly repeats.", "note": "This is one small glass. Its step scatters from glass to glass by 0.6 to 1.2 V, depending on the layer, so only the mean of many is a prediction. A state's shares are as the DFT code divides it among the atoms, and another division would give other shares.", "zero_of_the_shifts": "The blank only adds HfO₂ to HfO₂, which should shift nothing, yet its vacuum step lies 0.26 ± 0.05 V from that of the stack with no layer, for an unknown cause. So the zero of these shifts is unsure by about that much, and those from the blank were mostly more negative than the measured ones.", "threshold_shift_of_all_cells_V": {"mean": -0.678, "standard_error": 0.085, "cells": 128, "mean_from_the_stack_with_no_layer": -0.414}, "r2SCAN": {"vacuum_step_hafnia_less_silica_eV": -0.387, "slab_gap_eV": 4.128, "highest_filled_state_shares": {"O": 0.96, "Si": 0.0, "Hf": 0.04, "Li": 0.0, "Mg": 0.0}, "lowest_empty_state_shares": {"O": 0.46, "Si": 0.03, "Hf": 0.44, "Li": 0.02, "Mg": 0.05}, "threshold_shift_V": -1.041, "largest_force_left_eV_per_angstrom": 0.045, "dopants": {"Li": {"effective_coordination_number": 3.28, "oxygen_bond_angstrom": 1.978, "share_of_its_oxygens_on_Si": 0.71, "share_of_its_oxygens_on_Hf": 0.36}, "Mg": {"effective_coordination_number": 3.93, "oxygen_bond_angstrom": 2.002, "share_of_its_oxygens_on_Si": 0.59, "share_of_its_oxygens_on_Hf": 0.53}}, "Si_O_Si_bridges": 42, "oxygens_on_one_Si": 13, "O_O_bonds": 0}, "structure_from_the_learned_potentials": {"cell_angstrom": [10.5, 10.5, 28.0], "elements": "O Si Si Si O O O Si O O O Si Si O Si O Si Si Si O Si O O Si O O O Si Si O O O O O Si O O Si O O Si O O O O Si O O Si O O O O Si O Si O O O Si Si O O Si O O O O O O O O O O O O O O O Hf O O O Hf O O O Hf O O Hf O Hf O O O O Hf O O O Hf O O Hf O O Hf Hf Hf O O O Hf O Hf O O O O O Hf Hf Hf Hf O O O Hf Hf O O Hf O O O Hf Hf Hf O Hf O O O O Li Mg O Mg Li Mg O Li Mg O O Li O", "tags": "00111100000110111001000110100110001110100111110011010100111110001101111012212111111212121221211121122221122121122121221212122111122212221121222111111111111111", "positions_angstrom": [[3.377, 3.662, 6.078], [4.443, 4.417, 7.061], [7.181, 6.627, 9.248], [0.68, 9.645, 15.823], [6.061, 8.576, 12.148], [2.255, 5.776, 11.032], [4.053, 10.207, 8.526], [3.452, 9.07, 7.523], [10.32, 10.194, 5.891], [0.429, 7.787, 7.174], [9.6, 4.135, 7.389], [4.288, 8.388, 11.813], [4.845, 0.259, 9.859], [0.727, 4.237, 5.434], [8.632, 2.797, 15.108], [4.238, 9.902, 11.096], [1.442, 7.159, 11.394], [1.226, 7.245, 8.523], [0.24, 4.218, 8.508], [9.416, 4.196, 14.875], [5.361, 7.169, 7.006], [0.87, 9.965, 8.346], [9.397, 2.346, 5.4], [7.565, 8.418, 11.531], [0.643, 1.176, 10.309], [4.699, 8.564, 6.619], [8.338, 2.045, 11.056], [9.644, 3.925, 5.802], [10.428, 0.563, 9.021], [1.47, 5.224, 14.948], [8.999, 0.01, 9.482], [4.219, 6.012, 6.939], [7.773, 5.666, 8.033], [6.551, 6.678, 6.014], [1.406, 2.069, 11.427], [4.566, 1.831, 10.012], [9.979, 3.767, 9.838], [0.819, 9.331, 6.846], [5.675, 8.251, 15.961], [2.749, 7.837, 8.361], [1.814, 3.294, 6.28], [7.788, 7.985, 9.969], [1.85, 1.18, 12.67], [1.047, 0.779, 15.901], [5.938, 0.8, 13.733], [3.779, 5.659, 11.656], [6.019, 4.172, 6.669], [0.948, 5.666, 8.619], [7.953, 0.512, 10.584], [6.482, 0.24, 9.958], [9.992, 1.498, 7.768], [8.349, 7.191, 12.295], [1.41, 1.772, 5.87], [3.893, 3.283, 10.027], [2.364, 9.515, 6.395], [7.235, 5.285, 6.524], [4.564, 6.961, 11.072], [2.386, 3.002, 10.571], [0.65, 7.64, 10.039], [9.362, 3.297, 11.246], [7.594, 5.7, 12.077], [4.112, 3.984, 8.586], [5.928, 7.349, 8.534], [10.37, 1.303, 6.186], [7.063, 5.624, 10.525], [0.242, 3.049, 12.128], [1.483, 3.366, 7.878], [8.205, 9.917, 11.807], [2.505, 8.339, 11.69], [8.837, 4.592, 12.08], [4.485, 4.299, 11.141], [8.346, 4.826, 5.407], [6.999, 5.891, 16.5], [3.55, 5.308, 20.782], [0.049, 0.058, 20.779], [6.48, 1.102, 16.727], [7.048, 7.836, 20.592], [3.482, 2.245, 16.567], [7.022, 3.104, 15.099], [3.549, 6.879, 18.177], [4.499, 3.86, 15.034], [3.898, 8.754, 18.024], [10.28, 9.673, 14.463], [0.05, 3.834, 22.168], [1.792, 8.51, 15.54], [8.798, 2.541, 22.539], [8.426, 3.896, 18.527], [1.799, 1.171, 21.062], [7.683, 8.835, 14.499], [5.298, 7.793, 22.547], [3.55, 3.833, 22.165], [7.347, 9.034, 17.704], [5.301, 1.17, 21.062], [6.56, 5.512, 13.213], [0.665, 3.483, 17.424], [5.27, 1.093, 18.905], [3.548, 2.582, 20.578], [7.68, 7.82, 16.23], [9.661, 7.129, 16.561], [1.803, 4.981, 22.599], [3.549, 0.055, 20.776], [8.799, 6.426, 21.079], [1.798, 2.54, 22.533], [9.102, 1.73, 13.996], [2.871, 4.199, 16.126], [8.8, 10.237, 22.596], [0.05, 5.31, 20.786], [6.979, 5.268, 18.39], [0.048, 9.09, 22.174], [5.453, 9.803, 17.4], [5.312, 6.333, 18.954], [5.299, 2.54, 22.534], [0.042, 2.586, 20.581], [7.384, 2.136, 18.213], [5.3, 4.98, 22.597], [10.322, 7.712, 18.335], [0.04, 7.837, 20.593], [8.796, 7.794, 22.554], [0.113, 9.543, 17.392], [7.048, 2.584, 20.579], [5.854, 3.593, 18.166], [8.799, 1.174, 21.064], [5.691, 9.393, 14.269], [5.301, 6.422, 21.075], [7.051, 3.833, 22.167], [9.049, 1.215, 18.941], [1.544, 6.729, 18.746], [4.564, 10.45, 15.668], [2.533, 6.949, 14.519], [3.549, 9.089, 22.171], [7.051, 5.309, 20.784], [1.8, 10.236, 22.593], [0.242, 1.535, 17.657], [5.298, 10.236, 22.594], [1.796, 7.794, 22.546], [8.801, 4.982, 22.6], [5.306, 1.89, 15.286], [3.773, 2.529, 18.503], [7.049, 9.088, 22.173], [1.932, 1.475, 18.871], [1.799, 6.423, 21.076], [7.05, 0.056, 20.779], [3.547, 7.834, 20.591], [8.833, 6.465, 18.971], [3.259, 4.474, 18.055], [2.693, 10.084, 12.503], [10.274, 4.11, 19.084], [0.692, 6.843, 12.839], [0.392, 1.06, 14.019], [10.272, 5.06, 16.237], [0.075, 4.904, 13.498], [4.008, 8.542, 13.471], [9.675, 8.091, 13.611], [6.183, 4.873, 14.94], [3.459, 6.298, 16.194], [8.931, 2.116, 16.593], [8.441, 10.495, 13.914], [3.594, 5.847, 13.232]]}, "structure_after_r2SCAN": {"cell_angstrom": [10.5, 10.5, 28.0], "elements": "O Si Si Si O O O Si O O O Si Si O Si O Si Si Si O Si O O Si O O O Si Si O O O O O Si O O Si O O Si O O O O Si O O Si O O O O Si O Si O O O Si Si O O Si O O O O O O O O O O O O O O O Hf O O O Hf O O O Hf O O Hf O Hf O O O O Hf O O O Hf O O Hf O O Hf Hf Hf O O O Hf O Hf O O O O O Hf Hf Hf Hf O O O Hf Hf O O Hf O O O Hf Hf Hf O Hf O O O O Li Mg O Mg Li Mg O Li Mg O O Li O", "tags": "00111100000110111001000110100110001110100111110011010100111110001101111012212111111212121221211121122221122121122121221212122111122212221121222111111111111111", "positions_angstrom": [[3.377, 3.662, 6.078], [4.443, 4.417, 7.061], [7.19, 6.623, 9.241], [0.904, 9.523, 15.767], [6.158, 8.507, 12.066], [2.339, 5.743, 10.976], [4.053, 10.207, 8.526], [3.452, 9.07, 7.523], [10.32, 10.194, 5.891], [0.429, 7.787, 7.174], [9.6, 4.135, 7.389], [4.366, 8.332, 11.776], [4.883, 0.23, 9.85], [0.727, 4.237, 5.434], [8.839, 2.691, 15.033], [4.302, 9.86, 11.085], [1.516, 7.111, 11.381], [1.226, 7.245, 8.523], [0.24, 4.218, 8.508], [9.62, 4.085, 14.806], [5.361, 7.169, 7.006], [0.87, 9.965, 8.346], [9.397, 2.346, 5.4], [7.667, 8.375, 11.473], [0.648, 1.168, 10.306], [4.699, 8.564, 6.619], [8.37, 2.013, 11.045], [9.644, 3.925, 5.802], [10.428, 0.563, 9.021], [1.664, 5.102, 14.906], [9.005, -0.008, 9.452], [4.219, 6.012, 6.939], [7.773, 5.666, 8.033], [6.551, 6.678, 6.014], [1.455, 2.045, 11.402], [4.618, 1.803, 9.981], [9.983, 3.742, 9.826], [0.819, 9.331, 6.846], [5.901, 8.081, 15.87], [2.749, 7.837, 8.361], [1.814, 3.294, 6.28], [7.867, 7.965, 9.902], [1.935, 1.142, 12.618], [1.301, 0.65, 15.819], [6.118, 0.667, 13.647], [3.864, 5.62, 11.591], [6.019, 4.172, 6.669], [0.948, 5.666, 8.619], [7.98, 0.485, 10.578], [6.516, 0.204, 9.943], [9.992, 1.498, 7.768], [8.463, 7.147, 12.21], [1.41, 1.772, 5.87], [3.94, 3.248, 10.01], [2.364, 9.515, 6.395], [7.235, 5.285, 6.524], [4.632, 6.925, 10.995], [2.435, 2.967, 10.541], [0.694, 7.629, 10.051], [9.399, 3.259, 11.244], [7.665, 5.681, 12.059], [4.112, 3.984, 8.586], [5.928, 7.349, 8.534], [10.37, 1.303, 6.186], [7.089, 5.625, 10.521], [0.314, 3.049, 12.087], [1.483, 3.366, 7.878], [8.285, 9.875, 11.768], [2.586, 8.287, 11.681], [8.865, 4.541, 12.069], [4.566, 4.248, 11.109], [8.346, 4.826, 5.407], [7.265, 5.739, 16.434], [3.854, 5.102, 20.677], [0.353, -0.149, 20.674], [6.764, 0.941, 16.608], [7.352, 7.63, 20.486], [3.722, 2.08, 16.504], [7.23, 3.0, 15.049], [3.842, 6.722, 18.134], [4.672, 3.71, 14.963], [4.188, 8.589, 17.966], [10.48, 9.559, 14.426], [0.354, 3.628, 22.062], [2.022, 8.401, 15.503], [9.102, 2.335, 22.434], [8.74, 3.714, 18.426], [2.103, 0.965, 20.956], [7.883, 8.716, 14.395], [5.602, 7.587, 22.442], [3.854, 3.627, 22.059], [7.612, 8.867, 17.604], [5.605, 0.964, 20.956], [6.663, 5.535, 13.231], [0.999, 3.334, 17.3], [5.56, 0.882, 18.797], [3.852, 2.376, 20.473], [7.911, 7.673, 16.121], [9.919, 7.033, 16.449], [2.107, 4.775, 22.493], [3.853, -0.151, 20.67], [9.103, 6.22, 20.974], [2.102, 2.334, 22.427], [9.27, 1.63, 13.895], [3.053, 4.03, 16.109], [9.104, 10.031, 22.49], [0.354, 5.104, 20.681], [7.28, 5.084, 18.304], [0.352, 8.884, 22.069], [5.725, 9.656, 17.33], [5.615, 6.144, 18.856], [5.603, 2.333, 22.428], [0.346, 2.38, 20.475], [7.695, 1.959, 18.096], [5.604, 4.774, 22.492], [10.599, 7.555, 18.24], [0.344, 7.631, 20.487], [9.1, 7.588, 22.448], [0.365, 9.433, 17.34], [7.352, 2.378, 20.474], [6.155, 3.404, 18.074], [9.103, 0.968, 20.959], [5.871, 9.254, 14.206], [5.605, 6.216, 20.97], [7.355, 3.627, 22.062], [9.338, 1.018, 18.833], [1.817, 6.55, 18.631], [4.799, 10.309, 15.628], [2.739, 6.815, 14.536], [3.853, 8.883, 22.065], [7.355, 5.103, 20.678], [2.104, 10.03, 22.487], [0.53, 1.363, 17.595], [5.602, 10.03, 22.488], [2.1, 7.588, 22.44], [9.105, 4.776, 22.494], [5.533, 1.752, 15.213], [4.092, 2.356, 18.414], [7.353, 8.882, 22.068], [2.216, 1.301, 18.773], [2.103, 6.217, 20.97], [7.354, -0.15, 20.674], [3.851, 7.628, 20.485], [9.157, 6.261, 18.859], [3.558, 4.291, 18.004], [2.781, 10.025, 12.509], [10.586, 3.978, 18.962], [0.768, 6.752, 12.8], [0.539, 0.939, 14.0], [10.518, 4.908, 16.163], [0.258, 4.834, 13.447], [4.144, 8.458, 13.434], [9.8, 8.015, 13.562], [6.334, 4.76, 14.916], [3.688, 6.137, 16.154], [9.207, 1.981, 16.49], [8.572, 10.41, 13.864], [3.72, 5.767, 13.167]]}, "run_times": ["melt and quench of 2 cells with the learned potential PET-MAD, 64 runs (158 atoms): 2,810 to 4,881 s each on 4 vCPUs (AMD EPYC, Intel Xeon).", "r²SCAN relaxation, 128 runs (158 atoms): 86 to 916 s each on 16 vCPUs (AMD EPYC, Intel Xeon).", "HSE06 single point, 4 runs (158 atoms): 367 to 1,049 s each on 16 vCPUs (AMD EPYC, Intel Xeon)."]}